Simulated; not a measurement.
{"formula": "UB4O8", "space_group": "C2/c", "property": "phonon spectrum", "method": {"name": "harmonic phonons by finite displacements in r²SCAN+U", "program": "The DFT code for the forces and phonopy 4.13 for the interpolation, with our own scripts for the force constants and sums", "known_error": "In our tests of r²SCAN on magnetic insulators, mostly with a U, the highest optical frequency at Γ, without any longitudinal shift, was typically 1% from the measured one and at worst 35% (17 crystals), and the entropy, which lacks the spins' part, up to 22% too low (4)."}, "notes": ["The force constants are from frozen waves at 6 distinct wavevectors, on a superlattice that is at least 8 Å across.", "The LO–TO splitting is from Born charges and ε∞ found by perturbation theory with PBEsol+U, on the crystal as relaxed in PBEsol+U, with a U of 4 eV on uranium, so the longitudinal modes and the highest frequency are less sure than the rest.", "The optical frequencies at Γ are without the shift of the longitudinal modes.", "On a superlattice under 10 Å across the displacements may be off by 5% or more, since it has few of the long waves on which they rest.", "The sums over the modes are given whether or not the crystal survives to each temperature, and leave out anharmonicity, thermal expansion and the spins' part.", "An instability between the calculated wavevectors could be missed, as could a weak one to a uniform strain.", "The Debye temperature is that of a Debye spectrum with the same mean frequency, and can lie far from the usual one, which rests on the sound waves.", "The dispersion's lines are in the reciprocal axes of the conventional cell, and run from Γ up to the wave that doubles the primitive cell. A point with * is interpolated, which is least sure for the lowest branches, and can make a real mode imaginary. At ζ = 0 the longitudinal modes have their shift for that direction. On a superlattice under 10 Å across, a low mode with * can be off by half or more, as one was in our test of HfVGe.", "Wavevectors q are in the reciprocal axes of the conventional cell.", "The vibrations are calculated without spin–orbit coupling, which can shift them with such heavy atoms.", "The remaining notes are on the crystal's structure and ground state.", "The ground state's moments on uranium are the spins alone, without the orbital moments that spin–orbit coupling brings. The real moments on uranium, and their order, may be quite different, or they may vanish.", "In our tests on UO₂, CeO₂ and CeF₃, the gap in r²SCAN+U was about 1 to 3 eV too narrow (against the measured gaps in Chen and Kaltsoyannis, J. Phys. Chem. C 126, 11426, 2022; Lukens et al., Chemical Science, 2023; and Itoh et al., Journal of Luminescence, 2009).", "r²SCAN+U can choose the wrong magnetic order, or give one to a crystal that really has none."], "caution": "The crystal's structure or ground state is in some doubt; see the notes after the results.", "structure": {"cell": {"a": 15.898, "b": 4.222, "c": 7.264, "beta": 114.11}, "sites": [["U", "4e", 0, 0.1632, 0.25], ["B", "8f", 0.1402, 0.3129, 0.9959], ["B", "8f", 0.1951, 0.1963, 0.7047], ["O", "8f", 0.0519, 0.231, 0.9967], ["O", "8f", 0.132, 0.1953, 0.8015], ["O", "8f", 0.1547, 0.3493, 0.5109], ["O", "8f", 0.2164, 0.1455, 0.1691]], "relaxed_in": "r²SCAN+U (U = 1 eV on uranium)", "starting_structure": "a calculated one from the Materials Project"}, "values": {"has_imaginary_modes": false, "highest_frequency_cm-1": 1270, "optical_frequencies_at_gamma_cm-1": [89, 100, 138, 145, 151, 197, 206, 213, 221, 226, 237, 249, 308, 322, 331, 338, 357, 372, 377, 397, 402, 412, 413, 417, 423, 467, 477, 489, 530, 533, 539, 541, 553, 569, 586, 611, 641, 654, 655, 693, 698, 711, 738, 740, 747, 779, 789, 811, 813, 817, 829, 847, 878, 899, 908, 910, 952, 955, 971, 975, 984, 1000, 1005, 1009, 1039, 1039, 1040, 1063, 1076, 1112, 1114, 1123, 1179, 1187, 1188], "highest_longitudinal_frequency_at_gamma_cm-1": 1258, "frequencies_at_zone_boundary_cm-1": {"q = (1, 0, 1/2)": [70, 70, 90, 90, 128, 128, 175, 175, 210, 210, 211, 211, 251, 251, 278, 278, 301, 301, 309, 309, 356, 356, 400, 400, 436, 436, 453, 453, 472, 472, 485, 485, 528, 528, 564, 564, 614, 614, 628, 628, 634, 634, 687, 687, 739, 739, 750, 750, 796, 796, 806, 806, 817, 817, 856, 856, 917, 917, 924, 924, 966, 966, 991, 991, 1017, 1017, 1023, 1023, 1057, 1057, 1079, 1079, 1142, 1142, 1151, 1151, 1212, 1212], "q = (0, 0, 1/2)": [74, 74, 98, 98, 138, 138, 175, 175, 206, 206, 227, 227, 254, 254, 280, 280, 293, 293, 323, 323, 349, 349, 389, 389, 421, 421, 465, 465, 475, 475, 483, 483, 537, 537, 564, 564, 606, 606, 618, 618, 640, 640, 689, 689, 739, 739, 748, 748, 798, 798, 819, 819, 820, 820, 858, 858, 908, 908, 918, 918, 968, 968, 979, 979, 1016, 1016, 1044, 1044, 1058, 1058, 1080, 1080, 1101, 1101, 1169, 1169, 1222, 1222], "q = (1, 0, 0)": [75, 79, 86, 97, 127, 130, 134, 167, 179, 188, 216, 223, 248, 263, 265, 316, 326, 332, 334, 340, 340, 358, 360, 391, 418, 422, 422, 467, 472, 475, 503, 515, 523, 530, 535, 566, 575, 604, 611, 642, 643, 665, 691, 712, 718, 738, 738, 741, 790, 792, 809, 812, 813, 820, 848, 875, 903, 906, 941, 953, 973, 981, 989, 1000, 1006, 1010, 1025, 1035, 1035, 1040, 1063, 1085, 1099, 1114, 1179, 1189, 1205, 1270], "q = (1/2, 1/2, 0)": [83, 88, 99, 103, 116, 144, 217, 221, 234, 245, 249, 255, 266, 283, 290, 292, 306, 325, 328, 348, 358, 370, 420, 422, 424, 442, 450, 457, 471, 475, 487, 497, 517, 525, 540, 541, 585, 590, 623, 626, 640, 645, 656, 668, 676, 682, 694, 705, 757, 760, 801, 808, 847, 854, 856, 868, 886, 890, 922, 924, 945, 947, 990, 1001, 1004, 1008, 1025, 1033, 1065, 1071, 1128, 1134, 1155, 1166, 1183, 1188, 1208, 1230], "q = (1/2, 1/2, 1/2)": [87, 87, 100, 100, 118, 129, 175, 188, 217, 223, 252, 254, 273, 287, 311, 318, 326, 328, 352, 364, 368, 372, 411, 416, 427, 443, 453, 463, 474, 477, 484, 496, 501, 503, 550, 565, 581, 588, 611, 622, 639, 646, 648, 663, 663, 671, 703, 717, 755, 759, 815, 817, 822, 823, 877, 886, 889, 905, 924, 930, 932, 953, 971, 988, 1010, 1013, 1044, 1048, 1056, 1057, 1124, 1136, 1143, 1163, 1186, 1189, 1215, 1230]}, "dispersion_cm-1": {"(ζ, 0, 0)": {"ζ = 0": [0, 0, 0, 89, 100, 139, 145, 151, 197, 213, 221, 226, 232, 237, 275, 308, 322, 331, 338, 361, 372, 377, 397, 402, 412, 413, 418, 423, 467, 477, 491, 530, 533, 539, 541, 553, 569, 586, 611, 642, 655, 655, 693, 705, 711, 738, 740, 747, 789, 791, 811, 813, 817, 829, 847, 878, 899, 908, 952, 952, 971, 975, 984, 999, 1000, 1009, 1018, 1039, 1040, 1040, 1063, 1081, 1114, 1123, 1179, 1187, 1188, 1256], "ζ = 1/2*": [49, 50, 82, 97, 101, 134, 138, 158, 189, 197, 214, 231, 239, 247, 292, 292, 324, 330, 340, 349, 359, 365, 378, 395, 411, 419, 423, 446, 471, 477, 497, 522, 528, 535, 537, 558, 576, 593, 611, 642, 647, 661, 692, 708, 713, 738, 739, 746, 789, 792, 811, 812, 816, 822, 848, 876, 901, 908, 945, 952, 972, 982, 983, 1000, 1006, 1008, 1022, 1037, 1038, 1040, 1063, 1083, 1106, 1118, 1179, 1189, 1197, 1263], "ζ = 1": [75, 79, 86, 97, 127, 130, 134, 167, 179, 188, 216, 223, 248, 263, 265, 316, 326, 332, 334, 340, 340, 358, 360, 391, 418, 422, 422, 467, 472, 475, 503, 515, 523, 530, 535, 566, 575, 604, 611, 642, 643, 665, 691, 712, 718, 738, 738, 741, 790, 792, 809, 812, 813, 820, 848, 875, 903, 906, 941, 953, 973, 981, 989, 1000, 1006, 1010, 1025, 1035, 1035, 1040, 1063, 1085, 1099, 1114, 1179, 1189, 1205, 1270]}, "(0, ζ, 0)": {"ζ = 0": [0, 0, 0, 89, 100, 138, 151, 182, 197, 205, 213, 221, 233, 237, 249, 308, 322, 338, 341, 357, 372, 377, 397, 402, 413, 413, 417, 423, 470, 477, 489, 533, 539, 539, 541, 562, 569, 586, 616, 641, 654, 655, 693, 698, 711, 738, 740, 750, 779, 789, 811, 817, 829, 847, 878, 880, 899, 909, 910, 952, 955, 971, 984, 989, 1000, 1005, 1009, 1039, 1039, 1063, 1076, 1101, 1112, 1114, 1138, 1179, 1187, 1234], "ζ = 1/2*": [83, 90, 99, 101, 115, 144, 218, 225, 229, 247, 249, 255, 264, 279, 285, 301, 310, 325, 328, 346, 349, 383, 416, 421, 422, 447, 448, 457, 465, 480, 484, 498, 517, 524, 539, 542, 586, 590, 619, 635, 636, 647, 658, 660, 680, 681, 695, 705, 756, 760, 800, 809, 847, 854, 857, 867, 888, 889, 920, 927, 940, 951, 997, 997, 1002, 1003, 1029, 1032, 1063, 1072, 1127, 1135, 1154, 1166, 1183, 1188, 1208, 1230], "ζ = 1": [75, 79, 86, 97, 127, 130, 134, 167, 179, 188, 216, 223, 248, 263, 265, 316, 326, 332, 334, 340, 340, 358, 360, 391, 418, 422, 422, 467, 472, 475, 503, 515, 523, 530, 535, 566, 575, 604, 611, 642, 643, 665, 691, 712, 718, 738, 738, 741, 790, 792, 809, 812, 813, 820, 848, 875, 903, 906, 941, 953, 973, 981, 989, 1000, 1006, 1010, 1025, 1035, 1035, 1040, 1063, 1085, 1099, 1114, 1179, 1189, 1205, 1270]}, "(0, 0, ζ)": {"ζ = 0": [0, 0, 0, 89, 100, 145, 151, 174, 197, 213, 214, 221, 226, 237, 261, 308, 322, 331, 338, 359, 372, 377, 402, 411, 412, 413, 423, 435, 467, 477, 489, 530, 533, 539, 541, 553, 569, 586, 611, 641, 654, 655, 693, 711, 711, 738, 740, 747, 789, 810, 813, 817, 817, 829, 847, 878, 899, 908, 910, 952, 959, 971, 975, 984, 1000, 1009, 1031, 1039, 1040, 1063, 1071, 1078, 1114, 1123, 1179, 1187, 1188, 1225], "ζ = 1/4*": [51, 57, 71, 99, 104, 151, 153, 187, 203, 206, 213, 224, 224, 244, 285, 294, 315, 317, 332, 334, 350, 364, 393, 396, 409, 432, 446, 458, 458, 482, 485, 503, 536, 539, 547, 569, 579, 607, 611, 629, 635, 667, 677, 703, 734, 738, 740, 748, 791, 808, 813, 818, 819, 830, 843, 871, 902, 909, 911, 936, 958, 971, 973, 999, 1006, 1016, 1029, 1036, 1055, 1061, 1069, 1085, 1102, 1121, 1174, 1174, 1207, 1225], "ζ = 1/2": [74, 74, 98, 98, 138, 138, 175, 175, 206, 206, 227, 227, 254, 254, 280, 280, 293, 293, 323, 323, 349, 349, 389, 389, 421, 421, 465, 465, 475, 475, 483, 483, 537, 537, 564, 564, 606, 606, 618, 618, 640, 640, 689, 689, 739, 739, 748, 748, 798, 798, 819, 819, 820, 820, 858, 858, 908, 908, 918, 918, 968, 968, 979, 979, 1016, 1016, 1044, 1044, 1058, 1058, 1080, 1080, 1101, 1101, 1169, 1169, 1222, 1222]}}, "density_of_states": {"bin_width_cm-1": 100, "percent_of_modes": [4, 6, 10, 10, 11, 7, 10, 7, 9, 8, 9, 7, 2]}, "mean_frequency_cm-1": 631, "mean_frequency_by_element_cm-1": {"U": 118, "B": 852, "O": 584}, "debye_temperature_of_the_mean_frequency_K": 1210, "widest_gap_cm-1": 0, "zero_point_energy_meV_per_atom": 117.3, "vibrational_free_energy_meV_per_atom": {"50 K": 117, "100 K": 117, "200 K": 112, "298 K": 104, "600 K": 52, "1000 K": -64}, "vibrational_entropy_J_per_K_mol_atoms": {"50 K": 0.6, "100 K": 2.1, "200 K": 6.2, "298 K": 10.4, "600 K": 22.2, "1000 K": 33.3}, "isochoric_heat_capacity_J_per_K_mol_atoms": {"50 K": 1.2, "100 K": 3.6, "200 K": 8.7, "298 K": 13.0, "600 K": 20.1, "1000 K": 22.9}, "isochoric_specific_heat_at_298_K_J_per_g_K": 0.412, "mean_on_site_force_constant_N_per_m": {"U": 275, "B": 510, "O": 396}, "rms_displacement_along_one_axis_at_298_K_Å": {"U": 0.058, "B": 0.059, "O": 0.065}, "rms_displacement_along_one_axis_at_0_K_Å": {"U": 0.026, "B": 0.048, "O": 0.049}, "rms_displacement_by_axis_at_298_K_Å": {"U": {"a": 0.056, "b": 0.063, "c": 0.054}, "B": {"a": 0.06, "b": 0.057, "c": 0.06}, "O": {"a": 0.065, "b": 0.065, "c": 0.065}}}, "ground_state": {"method": "r²SCAN+U", "program": "dft", "energy_above_hull_meV_per_atom": 0, "magnetic_order": "ferromagnetic", "kind_of_order_is_decided_in_this_method": false}, "notes_on_the_results": {"notes": ["The zone's boundary is listed only where a wave doubles the cell. The softest mode there has 87% of its kinetic energy on U and 10% on O, and moves the atoms mostly along b. U moves furthest.", "The spectrum has no gap wider than 6 cm⁻¹.", "The forces are those of its calculated ferromagnetic order at 0 K.", "The remaining notes are on the crystal's structure and ground state.", "The magnetic order is undecided, since the lowest states are too close to rank with confidence.", "The gap depends on the order: in r²SCAN+U and on the same k-points, another state, with opposed spins and no net moment, has a gap that is 0.46 eV wider."]}, "run_times": {"this_property": ["r²SCAN+U single point, 179 runs (spin-polarised): from 45 s (26 atoms, 128 k-points) to 5.5 min (52 atoms, 64 k-points) on 16 vCPUs (AMD EPYC), summing to 11 h.", "PBEsol+U single point, 2 runs (26 atoms, 48 k-points, spin-polarised): 53 s to 3.6 min each on 4 vCPUs (AMD EPYC).", "PBEsol+U search for the lowest filling of the orbitals (26 atoms, 12 k-points, spin-polarised, light settings): 2.9 min on 4 vCPUs (AMD EPYC).", "PBEsol+U relaxation, 3 runs (26 atoms, spin-polarised): from 3.0 min (48 k-points, 8 steps) to 4.9 min (200 k-points, 2 steps) on 16 vCPUs (AMD EPYC), summing to 12 min.", "PBEsol+U single point with band energies, 2 runs (26 atoms, 200 k-points, spin-polarised): 54 s (bands at 20 k-points) and 78 s (bands at 92 k-points) on 16 vCPUs (AMD EPYC).", "PBEsol+U DFPT permittivity and Born charges with their ground state (26 atoms, 64 k-points, spin-polarised): 9.6 min on 16 vCPUs (AMD EPYC).", "phonopy, phonon spectrum and thermal properties from given force constants (26 atoms): 16 s on 4 vCPUs (AMD EPYC).", "phonopy, phonon density of states from given force constants (26 atoms): 7 s on 4 vCPUs (AMD EPYC).", "phonopy, phonon dispersion from given force constants (26 atoms): 2 s on 4 vCPUs (AMD EPYC).", "Together these used 184 vCPU-hours."]}}